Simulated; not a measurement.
{"kind": "a ferroelectric domain wall's energy and its barrier to moving", "material": "BaTiO₃", "phase": "the tetragonal perovskite (P4mm), whose non-polar parent is cubic", "condition": "a bulk crystal strained across its polar axis, by −1.5% in both directions, with c relaxed, as in a film", "wall": "180° wall on (110)", "method": "Plane-wave PAW DFT at 0 K, with no applied field and no zero-point energy, in our DFT code, whose builds are named with the runs below. The main method is r²SCAN+rVV10, on whose forces the structures were relaxed. The periodic cell has 55 sites and two walls, and is 30 Å long. Its first two vectors are the single domain's, and its third was free, under that domain's own stress, so that the energies are enthalpies. The two domains were joined at a plane and relaxed, from 2 starts. The learned potential PET-MAD then relaxed 15 shaken or shifted copies of one wall, and found no other low form that passed our tests. The step is a climbing elastic band of 5 images, on which one wall moves by 2.76 Å to its next like place, everywhere at once. PET-MAD relaxed 2 starting paths, and DFT 1 of them, with steps that the potential proposed. All that was done again in r²SCAN and PBEsol, each from its own relaxed crystal. The values in LDA and HSE06 are single points on the main method's structures, which tend to agree better than separate relaxations would. In one test such points' barriers in the LDA and HSE06 changed by 15 mJ/m² with the cell's length, or about a fifth of a typical 180° wall's. Our DFT code's energies are on a 6×4×1 k-mesh through Γ, where the relaxations had it shifted, at a cutoff of 540 eV (510 in HSE06). Its search for lower electronic states was on for each of those points, which were closed shells, without spin. A real wall moves far more easily, by small nuclei and with the help of heat.", "numerical_checks": "In a few early wurtzites and PbTiO₃, VASP's wall energies and barriers on the same structures lay within 3% of these. In 19 walls a search three times as wide changed no energy by over 0.1%, and lowered no barrier by over 3.4 mJ/m² (7%). In short cells of 17 wurtzites and PbTiO₃ the RPA's wall energies lay 3 to 14% over r²SCAN's, and its barriers within 9%. In AgI, CuI and CuBr its energies were 25 to 290% higher, and its barriers up to 41%. In nine fluorites its energies lay within 3%, but for the Pbca wall's, which were about 10 mJ/m² (35 to 71%) lower, and its barriers were up to 54% higher. In longer cells GaN's values moved by under 1%, and the energy and barrier of PbTiO₃'s 90° wall by 1.5 and 11%.", "series": ["The 180° wall on (110), in bulk BaTiO₃ that is strained across its polar axis, changing the biaxial strain"], "lab_check": "No measured barrier or binding energy was found, nor any directly measured wall energy, so those are unchecked. The check on walls' widths was missed. In the main method PbTiO₃'s 90° wall has a width 2ξ of 3.5 Å, against 10 to 15 Å imaged at room temperature (65 to 77% less), and its energy of 70 mJ/m² is 40% above an estimate from those images (both as quoted in arXiv:cond-mat/0109257). Its 180° wall on SrTiO₃'s lattice goes from −90% to +90% in 1.4 cells, against 2 to 3 (arXiv:2209.01912). BaTiO₃'s 90° wall couldn't be compared, since its unstrained tetragonal phase is unstable at 0 K. PbTiO₃'s c/a is 1.086 in the main method and 1.167 in plain r²SCAN, against 1.064 at room temperature (2 and 10% more; doi:10.1107/S2052520616005114). Fe paired with an oxygen vacancy pins walls more than Nb does, as the hardening of PZT suggests (PMC5458888).", "wall_energy_mJ_per_m2": {"r²SCAN+rVV10": 20.8, "r²SCAN": 26.9, "PBEsol": 21.5, "LDA": 23.7, "HSE06": 22.9}, "barrier_to_one_step_mJ_per_m2": {"r²SCAN+rVV10": 51.6, "r²SCAN": 86.1, "PBEsol": 45.2, "LDA": 61.4, "HSE06": 71.5}, "agreement": "The methods agree on the sign of the wall's energy, and span 23% of the largest value. The methods agree on the sign of the barrier, and span 48% of the largest value.", "frame": "The wall lies in the xy plane, with the domain A above it and B below, and a step moves it upwards, so that B grows. From the non-polar parent, A's cations are shifted against its anions towards +x, and B's towards −x, and at a 90° wall both towards +z as well. A row is a line of atoms along x.", "in_r²SCAN+rVV10": {"single_domain": {"lattice_Å": {"a": 3.908, "c": 4.155}, "tensile_stress_GPa": {"a": -4.7, "c": 0.0}, "change_of_polarisation_as_the_wall_passes_by_Berry_phases_µC_per_cm2": 86.1}, "expansion_across_the_wall_pm": 0, "offset_of_A's_Ti_lattice_from_B's_along_x_and_y_pm": [27, 0], "width_2ξ_of_a_tanh_profile_Å": 3.1, "largest_polar_shift_along_y_in_the_wall_Å": 0.0, "rows_across_the_wall": {"columns": "element, height above the wall (Å), shift along x (Å) from the middle of its 12 or 6 oxygens", "rows": ["Ba -6.9 -0.128", "Ti -6.9 -0.207", "Ba -4.1 -0.128", "Ti -4.1 -0.205", "Ba -1.4 -0.065", "Ti -1.4 -0.190", "Ba 1.4 0.065", "Ti 1.4 0.190", "Ba 4.1 0.128", "Ti 4.1 0.205", "Ba 6.9 0.128", "Ti 6.9 0.207"]}, "bonds_and_charges": {"about": "An ion's neighbours are the counter-ions within 1.27 times the mean of its three shortest bonds.", "in_a_domain": {"Ba": {"ions_by_number_of_neighbours": {"12": 1}, "shortest_mean_longest_bond_Å": [2.769, 2.825, 2.929], "least_and_most_Bader_charge": [1.57, 1.57]}, "Ti": {"ions_by_number_of_neighbours": {"6": 1}, "shortest_mean_longest_bond_Å": [1.824, 2.001, 2.331], "least_and_most_Bader_charge": [2.29, 2.29]}, "O": {"least_and_most_Bader_charge": [-1.3, -1.27]}}, "within_2.9_Å_of_the_wall": {"O": {"least_and_most_Bader_charge": [-1.3, -1.27]}, "Ba": {"ions_by_number_of_neighbours": {"12": 2}, "shortest_mean_longest_bond_Å": [2.766, 2.824, 2.908], "least_and_most_Bader_charge": [1.57, 1.57]}, "Ti": {"ions_by_number_of_neighbours": {"6": 2}, "shortest_mean_longest_bond_Å": [1.833, 2.0, 2.323], "least_and_most_Bader_charge": [2.3, 2.3]}}, "the_same_at_the_top_of_the_step": {"Ba": {"ions_by_number_of_neighbours": {"12": 3}, "shortest_mean_longest_bond_Å": [2.748, 2.823, 2.925], "least_and_most_Bader_charge": [1.57, 1.57]}, "Ti": {"ions_by_number_of_neighbours": {"6": 3}, "shortest_mean_longest_bond_Å": [1.828, 1.998, 2.327], "least_and_most_Bader_charge": [2.29, 2.32]}, "O": {"least_and_most_Bader_charge": [-1.33, -1.27]}}}, "step": {"wall's_area_in_the_cell_Å2": 23.0, "images'_energies_meV": [0, 9, 45, 74, 60, 19, 0], "share_of_the_step's_dipole_by_formal_charges": [0.0, 0.13, 0.3, 0.5, 0.63, 0.81, 1.0], "furthest_move": "Ti, by 0.28 Å"}}, "in_r²SCAN": {"lattice_Å": {"a": 3.912, "c": 4.218}, "tensile_stress_GPa": {"a": -4.2, "c": 0.0}, "change_of_polarisation_as_the_wall_passes_by_Berry_phases_µC_per_cm2": 97.2, "width_2ξ_Å": 3.1}, "in_PBEsol": {"lattice_Å": {"a": 3.896, "c": 4.136}, "tensile_stress_GPa": {"a": -4.6, "c": 0.0}, "change_of_polarisation_as_the_wall_passes_by_Berry_phases_µC_per_cm2": 86.8, "width_2ξ_Å": 3.1}, "band_edges": {"about": "On the k-mesh, with the potentials lined up in the middles of the domains.", "r²SCAN+rVV10": {"gap_of_a_single_domain_eV": 2.319, "gap_of_the_cell_with_walls_eV": 2.307, "shifts_of_its_valence_and_conduction_edges_eV": [0.0, -0.01]}, "HSE06": {"gap_of_a_single_domain_eV": 3.418, "gap_of_the_cell_with_walls_eV": 3.404, "shifts_of_its_valence_and_conduction_edges_eV": [0.0, -0.01]}}, "structure_in_r²SCAN+rVV10": {"about": "The atoms within 5.5 Å of the plane where the domains were joined, in Å.", "cell": [[4.155, 0.0, 0.0], [0.0, 5.526, 0.0], [0.0, 2.763, 30.402]], "atoms": ["Ba -0.070 2.659 -4.144", "Ti 1.932 -0.104 -4.144", "O 0.107 -0.104 -4.143", "O 2.111 4.042 -2.761", "O 2.111 1.277 -2.761", "Ba -0.042 -0.104 -1.377", "Ti 1.927 2.659 -1.383", "O 0.094 2.659 -1.386", "O 2.066 1.278 0.003", "O 2.066 4.041 0.003", "Ba 0.020 2.659 1.382", "Ti 2.206 5.423 1.388", "O -0.117 5.423 1.391", "O 2.021 4.040 2.766", "O 2.021 1.279 2.766", "Ba 0.048 5.423 4.149", "Ti 2.201 2.659 4.149", "O -0.129 2.659 4.148"]}, "run_times": ["r²SCAN+rVV10 relaxation of the unit cell in our DFT code, with starts or steps proposed by the learned potential PET-MAD, and its Berry phases, 2 runs (5 atoms): 33 s each on 8 vCPUs (AMD EPYC).", "r²SCAN+rVV10 relaxations and elastic bands of a clean wall in our DFT code, with starts or steps proposed by the learned potential PET-MAD (55 atoms): 625 s on 8 vCPUs (AMD EPYC).", "r²SCAN+rVV10 single points in our DFT code, with a search for lower electronic states (55 atoms): 241 s on 8 vCPUs (AMD EPYC).", "LDA single points in our DFT code, with a search for lower electronic states (55 atoms): 55 s on 8 vCPUs (AMD EPYC).", "HSE06 single points in our DFT code, with a search for lower electronic states (55 atoms): 47 s on one H200.", "r²SCAN relaxation of the unit cell in our DFT code, with starts or steps proposed by the learned potential PET-MAD, and its Berry phases, 2 runs (5 atoms): 33 to 48 s each on 8 vCPUs (AMD EPYC).", "r²SCAN relaxations and elastic bands of a clean wall in our DFT code, with starts or steps proposed by the learned potential PET-MAD (55 atoms): 625 s on 8 vCPUs (AMD EPYC).", "r²SCAN single points in our DFT code, with a search for lower electronic states (55 atoms): 245 s on 8 vCPUs (AMD EPYC).", "PBEsol relaxation of the unit cell in our DFT code, with starts or steps proposed by the learned potential PET-MAD, and its Berry phases, 2 runs (5 atoms): 43 to 50 s each on 8 vCPUs (AMD EPYC).", "PBEsol relaxations and elastic bands of a clean wall in our DFT code, with starts or steps proposed by the learned potential PET-MAD (55 atoms): 761 s on 8 vCPUs (AMD EPYC).", "PBEsol single points in our DFT code, with a search for lower electronic states (55 atoms): 36 s on 16 vCPUs (AMD EPYC)."]}